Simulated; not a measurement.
{"material": "amorphous SiO₂/largely crystalline HfO₂ with an oxide layer of Tl", "family": "dipole layers between amorphous silica and largely crystalline hafnia", "design": {"dopant": "Tl", "codopant": null, "share": 50}, "added_cations_1e14_per_cm2": {"Tl": 7.26}, "method": "Learned potentials made this structure. NEP89 quenched the two films, and PET-MAD relaxed them, and then, with every mass set to 25 u, melted the middle of the stack at 5000 K, held it at 3200 K for 4.5 ps, cooled it to 1400 K in 9 ps and then to 100 K, and relaxed it. r²SCAN at 500 eV (PAW, Γ point, dipole correction) then relaxed it for up to 12 steps, towards 0.12 eV/Å. Atoms tagged 0 stayed where the potentials put them, and those tagged 2 moved as one body. The undoped stacks' and crystalline oxides' values were calculated beforehand in the DFT code, with the same PAW files. A threshold shift is the vacuum step of a blank, which is the same stack with a layer of HfO₂, less this stack's.", "check_against_measurements": "This method missed its check: for six elements, differences between mean shifts were 0.32 V off, where 0.25 was allowed and predicting no change gives 0.44. That supports a large change's direction, and not its size. The other quantities are unchecked. No measured shift was compared for Tl.", "limits": "There is no silicon channel, gate metal or fixed charge, and the layer was put at the interface by hand. The potentials have no explicit long-range electrostatics. PET-MAD's energies favour large dipoles more than r²SCAN's do, so it probably exaggerates differences between layers. The slab's free faces can set its gap. The melt's height is fixed by an assumed volume for each oxide, which the added thickness mostly repeats.", "note": "This is one small glass. Its step scatters from glass to glass by 0.6 to 1.2 V, depending on the layer, so only the mean of many is a prediction. A state's shares are as the DFT code divides it among the atoms, and another division would give other shares.", "zero_of_the_shifts": "The blank only adds HfO₂ to HfO₂, which should shift nothing, yet its vacuum step lies 0.26 ± 0.05 V from that of the stack with no layer, for an unknown cause. So the zero of these shifts is unsure by about that much, and those from the blank were mostly more negative than the measured ones.", "threshold_shift_of_all_cells_V": {"mean": -1.111, "standard_error": 0.082, "cells": 122, "mean_from_the_stack_with_no_layer": -0.859}, "r2SCAN": {"vacuum_step_hafnia_less_silica_eV": -0.831, "slab_gap_eV": 2.835, "highest_filled_state_shares": {"O": 0.57, "Si": 0.02, "Hf": 0.01, "Tl": 0.4}, "lowest_empty_state_shares": {"O": 0.27, "Si": 0.01, "Hf": 0.04, "Tl": 0.68}, "threshold_shift_V": -0.762, "largest_force_left_eV_per_angstrom": 0.08, "dopants": {"Tl": {"effective_coordination_number": 3.04, "oxygen_bond_angstrom": 2.605, "share_of_its_oxygens_on_Si": 0.35, "share_of_its_oxygens_on_Hf": 0.74}}, "Si_O_Si_bridges": 46, "oxygens_on_one_Si": 4, "O_O_bonds": 0}, "structure_from_the_learned_potentials": {"cell_angstrom": [10.5, 10.5, 29.0], "elements": "O O O Si O O Si O O Si Si Si O O Si Si O Si O Si O Si Si Si O O Si O Si O O O Si Si O O Si O O Si O O Si O O O O O O O O O O Si O Si Si O O Si O O O O O O O O Si O O O O O O O Hf Hf Hf Hf Hf Hf O Hf O Hf O O O O Hf O Hf O O O Hf O O Hf O O O O O O Hf Hf O O O O Hf Hf O O O O O O O O O O Hf O O O O O Hf Hf Hf Hf O Hf O Hf O O O O O Hf O O Tl Tl Tl O Tl Tl O Tl Tl Tl", "tags": "100100001000001110111101111100100010100001000010111100110001100001110101211222212111111212221122221122111111212121212111212221212211222212121221111111111111", "positions_angstrom": [[1.735, 10.019, 12.698], [1.394, 6.51, 7.445], [8.62, 4.161, 5.188], [0.441, 6.463, 10.987], [8.257, 10.079, 8.727], [5.277, 7.773, 5.66], [3.845, 8.242, 6.227], [9.301, 0.424, 6.626], [5.286, 8.161, 10.263], [4.896, 7.31, 8.938], [1.675, 0.043, 8.813], [8.517, 4.153, 8.316], [9.757, 8.275, 7.359], [2.667, 0.768, 7.776], [7.411, 0.743, 9.582], [7.132, 2.673, 13.168], [5.677, 2.498, 12.404], [6.628, 7.547, 6.513], [4.205, 6.011, 9.672], [2.886, 0.146, 11.783], [4.248, 2.308, 10.064], [8.181, 0.012, 12.284], [4.367, 3.67, 6.23], [5.636, 9.464, 11.117], [9.574, 9.776, 12.65], [9.866, 5.428, 11.619], [8.277, 4.992, 11.388], [0.62, 7.68, 12.05], [2.022, 5.938, 6.062], [6.277, 7.185, 8.08], [6.013, 0.055, 10.031], [3.202, 4.806, 6.096], [3.911, 0.792, 6.766], [8.727, 9.536, 7.277], [6.73, 2.214, 9.228], [3.847, 7.892, 7.831], [0.492, 9.009, 12.956], [3.892, 2.138, 5.808], [4.679, 3.568, 7.82], [0.535, 7.675, 8.166], [0.061, 2.708, 6.356], [8.1, 3.567, 12.206], [7.195, 4.681, 5.858], [7.486, 8.92, 6.446], [1.434, 8.998, 8.409], [0.747, 5.16, 5.346], [0.539, 8.6, 14.51], [3.81, 9.864, 5.985], [10.484, 7.095, 9.574], [8.355, 0.836, 10.895], [6.934, 9.42, 12.136], [3.156, 1.697, 12.27], [7.202, 4.192, 7.396], [10.064, 4.243, 6.007], [7.308, 6.083, 11.98], [3.425, 5.729, 11.105], [5.148, 2.332, 8.748], [7.341, 6.294, 5.797], [0.371, 0.977, 8.612], [4.279, 2.718, 11.626], [2.306, 0.111, 10.283], [2.702, 7.331, 5.473], [9.688, 4.899, 7.459], [8.979, 2.593, 8.432], [5.714, 4.137, 5.38], [1.82, 5.65, 10.784], [3.806, 4.242, 11.713], [8.218, 4.753, 9.768], [9.943, 1.676, 7.481], [3.648, 6.747, 12.303], [5.21, 1.019, 7.762], [4.308, 9.89, 11.948], [9.861, 0.875, 23.812], [9.899, 9.842, 20.183], [0.442, 9.593, 17.759], [1.111, 3.268, 21.796], [2.864, 4.685, 22.278], [1.111, 2.023, 23.384], [8.117, 7.267, 23.387], [0.866, 3.3, 19.647], [6.363, 4.686, 22.277], [8.171, 8.403, 19.782], [6.388, 9.643, 20.248], [0.994, 8.523, 19.464], [0.879, 1.779, 18.25], [4.798, 8.532, 19.618], [4.386, 6.632, 19.1], [8.123, 8.517, 21.805], [9.846, 4.602, 19.984], [1.113, 5.796, 21.997], [9.864, 9.932, 22.29], [1.115, 8.517, 21.804], [9.568, 0.734, 18.697], [6.763, 7.14, 19.399], [9.867, 8.564, 23.767], [2.863, 8.566, 23.76], [8.113, 2.021, 23.382], [2.861, 3.318, 23.753], [4.4, 4.887, 17.203], [8.111, 3.534, 19.654], [9.862, 3.316, 23.758], [4.612, 0.547, 21.994], [7.439, 4.286, 17.692], [9.844, 7.356, 19.524], [6.632, 7.197, 16.659], [2.663, 4.376, 20.068], [6.095, 5.845, 17.973], [7.741, 2.484, 16.454], [4.614, 5.8, 21.989], [9.452, 3.521, 15.939], [6.36, 3.317, 23.748], [2.906, 9.371, 19.974], [2.861, 9.934, 22.286], [0.658, 2.678, 16.288], [2.868, 6.123, 23.806], [6.561, 0.807, 16.261], [8.115, 0.544, 21.998], [9.309, 1.104, 16.656], [8.446, 9.158, 15.428], [7.804, 1.904, 18.537], [2.862, 0.877, 23.809], [7.82, 1.18, 13.353], [1.11, 0.545, 21.999], [4.61, 3.274, 21.794], [6.362, 9.935, 22.286], [1.791, 3.642, 14.982], [6.364, 6.124, 23.805], [1.797, 7.119, 18.309], [8.118, 3.268, 21.796], [8.115, 5.797, 21.994], [10.255, 9.915, 15.873], [6.883, 9.381, 16.694], [4.611, 2.023, 23.378], [4.616, 7.27, 23.384], [9.863, 6.122, 23.81], [9.864, 4.683, 22.282], [0.906, 0.931, 15.245], [1.114, 7.268, 23.388], [6.946, 3.233, 14.663], [6.365, 8.566, 23.758], [6.39, 4.403, 20.126], [4.614, 8.522, 21.802], [6.36, 0.877, 23.806], [2.885, 5.476, 18.393], [1.292, 4.233, 17.802], [9.741, 2.118, 20.12], [4.188, 2.99, 15.423], [0.621, 2.68, 12.957], [2.226, 6.12, 14.508], [8.179, 9.612, 18.168], [5.666, 6.996, 13.46], [4.785, 2.376, 19.582], [5.07, 9.246, 17.785], [3.247, 0.159, 17.164], [9.887, 6.051, 17.361], [8.637, 6.634, 14.399]]}, "structure_after_r2SCAN": {"cell_angstrom": [10.5, 10.5, 29.0], "elements": "O O O Si O O Si O O Si Si Si O O Si Si O Si O Si O Si Si Si O O Si O Si O O O Si Si O O Si O O Si O O Si O O O O O O O O O O Si O Si Si O O Si O O O O O O O O Si O O O O O O O Hf Hf Hf Hf Hf Hf O Hf O Hf O O O O Hf O Hf O O O Hf O O Hf O O O O O O Hf Hf O O O O Hf Hf O O O O O O O O O O Hf O O O O O Hf Hf Hf Hf O Hf O Hf O O O O O Hf O O Tl Tl Tl O Tl Tl O Tl Tl Tl", "tags": "100100001000001110111101111100100010100001000010111100110001100001110101211222212111111212221122221122111111212121212111212221212211222212121221111111111111", "positions_angstrom": [[1.71, 10.087, 12.736], [1.394, 6.51, 7.445], [8.62, 4.161, 5.188], [0.394, 6.557, 11.038], [8.257, 10.079, 8.727], [5.277, 7.773, 5.66], [3.845, 8.242, 6.227], [9.301, 0.424, 6.626], [5.272, 8.159, 10.257], [4.896, 7.31, 8.938], [1.675, 0.043, 8.813], [8.517, 4.153, 8.316], [9.757, 8.275, 7.359], [2.667, 0.768, 7.776], [7.382, 0.722, 9.585], [7.093, 2.733, 13.072], [5.672, 2.559, 12.268], [6.628, 7.547, 6.513], [4.153, 6.026, 9.652], [2.865, 0.171, 11.79], [4.196, 2.312, 10.023], [8.114, 0.054, 12.288], [4.367, 3.67, 6.23], [5.607, 9.44, 11.146], [9.525, 9.858, 12.65], [9.76, 5.587, 11.656], [8.222, 5.04, 11.364], [0.594, 7.774, 12.112], [2.022, 5.938, 6.062], [6.277, 7.185, 8.08], [5.995, 0.032, 10.049], [3.202, 4.806, 6.096], [3.911, 0.792, 6.766], [8.727, 9.536, 7.277], [6.717, 2.204, 9.238], [3.847, 7.892, 7.831], [0.437, 9.12, 12.999], [3.892, 2.138, 5.808], [4.679, 3.568, 7.82], [0.535, 7.675, 8.166], [0.061, 2.708, 6.356], [8.125, 3.593, 12.154], [7.195, 4.681, 5.858], [7.486, 8.92, 6.446], [1.434, 8.998, 8.409], [0.747, 5.16, 5.346], [0.401, 8.822, 14.58], [3.81, 9.864, 5.985], [10.482, 7.15, 9.594], [8.326, 0.84, 10.889], [6.899, 9.434, 12.175], [3.148, 1.723, 12.256], [7.202, 4.192, 7.396], [10.064, 4.243, 6.007], [7.094, 6.025, 11.85], [3.386, 5.782, 11.099], [5.148, 2.332, 8.748], [7.341, 6.294, 5.797], [0.371, 0.977, 8.612], [4.235, 2.747, 11.572], [2.275, 0.109, 10.294], [2.702, 7.331, 5.473], [9.688, 4.899, 7.459], [8.979, 2.593, 8.432], [5.714, 4.137, 5.38], [1.764, 5.725, 10.852], [3.748, 4.269, 11.676], [8.248, 4.776, 9.75], [9.943, 1.676, 7.481], [3.69, 6.788, 12.286], [5.21, 1.019, 7.762], [4.269, 9.89, 11.946], [9.532, 1.248, 23.728], [9.578, 10.233, 20.1], [0.145, 9.978, 17.688], [0.783, 3.641, 21.713], [2.535, 5.058, 22.194], [0.783, 2.396, 23.3], [7.788, 7.64, 23.304], [0.55, 3.681, 19.565], [6.035, 5.06, 22.193], [7.862, 8.764, 19.704], [6.06, 9.978, 20.157], [0.691, 8.925, 19.394], [0.585, 2.162, 18.171], [4.446, 8.93, 19.53], [4.113, 7.026, 18.983], [7.794, 8.89, 21.721], [9.518, 4.981, 19.875], [0.784, 6.169, 21.913], [9.535, 10.305, 22.206], [0.786, 8.89, 21.72], [9.266, 1.101, 18.606], [6.54, 7.462, 19.21], [9.538, 8.937, 23.683], [2.534, 8.939, 23.676], [7.784, 2.394, 23.298], [2.532, 3.691, 23.669], [4.069, 5.247, 17.119], [7.793, 3.897, 19.563], [9.533, 3.69, 23.674], [4.283, 0.92, 21.91], [7.092, 4.636, 17.585], [9.559, 7.751, 19.484], [6.261, 7.571, 16.445], [2.356, 4.767, 19.995], [5.784, 6.232, 17.807], [7.475, 2.828, 16.385], [4.286, 6.173, 21.905], [9.184, 3.887, 15.946], [6.032, 3.69, 23.664], [2.593, 9.778, 19.912], [2.532, 10.307, 22.203], [0.396, 3.048, 16.22], [2.539, 6.496, 23.722], [6.241, 1.138, 16.177], [7.786, 0.917, 21.914], [9.019, 1.434, 16.554], [8.222, 9.491, 15.382], [7.503, 2.258, 18.454], [2.534, 1.25, 23.725], [7.742, 1.243, 13.328], [0.782, 0.918, 21.916], [4.281, 3.646, 21.71], [6.034, 10.308, 22.202], [1.55, 4.009, 14.933], [6.036, 6.496, 23.721], [1.499, 7.502, 18.267], [7.79, 3.641, 21.712], [7.786, 6.17, 21.91], [10.041, 10.273, 15.797], [6.603, 9.735, 16.607], [4.282, 2.396, 23.294], [4.287, 7.643, 23.3], [9.535, 6.495, 23.726], [9.536, 5.056, 22.198], [0.632, 1.302, 15.129], [0.786, 7.642, 23.305], [6.836, 3.393, 14.506], [6.037, 8.938, 23.674], [6.058, 4.74, 20.043], [4.285, 8.895, 21.718], [6.032, 1.25, 23.723], [2.586, 5.86, 18.326], [0.991, 4.629, 17.73], [9.43, 2.502, 20.025], [3.934, 3.498, 15.241], [0.587, 2.852, 12.854], [2.207, 6.5, 14.486], [7.86, 9.979, 18.096], [5.543, 6.026, 13.582], [4.452, 2.875, 19.483], [4.772, 9.61, 17.682], [3.287, 0.77, 16.977], [9.633, 6.44, 17.354], [8.362, 7.162, 14.462]]}, "run_times": ["melt and quench of 2 cells with the learned potential PET-MAD, 64 runs (156 atoms): 1,839 to 5,260 s each on 4 vCPUs (AMD EPYC, Intel Xeon).", "r²SCAN relaxation, 122 runs (156 atoms): 89 to 1,435 s each on 16 vCPUs (AMD EPYC, Intel Xeon).", "HSE06 single point, 4 runs (156 atoms): 441 to 870 s each on 16 vCPUs (AMD EPYC, Intel Xeon)."]}